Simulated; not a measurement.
{"formula": "ScTiPt6", "space_group": "P4/mmm", "property": "optical response and colour of a metal", "method": {"name": "r²SCAN", "program": "dft", "known_error": "In our tests on 21 metals, its reflectance near 633 nm missed the measured one by 4 percentage points in the median, but by 19 to 28 in copper, TiN and AuAl₂, and in an earlier test by 38 in VN."}, "notes": ["The spectrum is that of independent particles, without local fields or spin–orbit coupling. The free electrons' damping isn't calculated, but taken as 0.1 eV. The transitions between bands are smeared by 0.1 eV, and their lifetimes, which would smooth peaks and dips, are left out.", "A reflectance is a flat surface's at normal incidence, and the colour is that of its mirror reflection in daylight. They and ε are means over polarisations. The film is free-standing and has that mean ε, and the sunlight is AM1.5G. The sphere is far smaller than the wavelength, and a value for a range is a mean over photon energy. The dip is the lowest clear local minimum from 390 to 750 nm, and its place is only rough.", "The lowest plasmon is taken as the first energy at which ε₁ rises through zero with an ε₂ under 2, or under 5 if that zero is sharp. The strongest peak of energy loss can lie far higher. Over 8 eV ε₁ often grazes zero, so the plasmon can be many eV wide, and another zero could have counted. Its energy hasn't been tested against measurement."], "values": {"unscreened_plasma_energy_of_free_electrons_eV": 3.64, "least_unscreened_plasma_energy_over_polarisations_eV": 3.56, "polarisation_of_plasmon_and_onset": "none, as they are those of the mean ε", "lowest_plasmon_eV": 11.54, "interband_onset_eV": null, "reflectance_percent": {"450 nm": 61, "550 nm": 63, "633 nm": 57, "650 nm": 57}, "permittivity_at_633_nm": {"ε1": 19, "ε2": 33}, "dip_in_reflectance": {"wavelength_nm": 420, "reflectance_percent": 59}, "interband_ε2": {"0.5 eV": 15, "0.75 eV": 23, "1 eV": 29, "1.25 eV": 34, "1.5 eV": 34, "2 eV": 33, "3 eV": 30, "5 eV": 7.4}, "colour_CIELAB": {"L*": 83, "a*": -5, "b*": 0, "C*": 5}, "sunlight_absorbed_by_an_opaque_piece_percent": 41, "daylight_through_a_10_nm_film_percent": 9, "width_of_hyperbolic_range_eV": 0.0, "absorption_of_a_small_sphere_in_water_um2_per_um3": {"400 to 700 nm": 7.1, "700 to 1350 nm": 2.7}, "mean_interband_ε2_from_800_to_2500_nm": 28}, "structure": {"cell": {"a": 3.948, "c": 7.898}, "sites": [["Sc", "1a", 0, 0, 0], ["Ti", "1b", 0, 0, 0.5], ["Pt", "1c", 0.5, 0.5, 0], ["Pt", "1d", 0.5, 0.5, 0.5], ["Pt", "4i", 0, 0.5, 0.2574]], "relaxed_in": "r²SCAN", "starting_structure": "a calculated one from the Alexandria database"}, "ground_state": {"method": "r²SCAN", "program": "dft", "energy_above_hull_meV_per_atom": 0, "magnetic_order": "none"}, "notes_on_the_results": {"notes": ["The free electrons' plasma energy is 3.64 eV (3.7 across c and 3.6 along c). The mean ε₁ first rises through zero at 0.52 eV, but with an ε₂ of 25 that is too damped to count as a plasmon. The lowest zero that is sharp, or has little loss, is the plasmon at 11.54 eV.", "Up to 8 eV, the mean ε₂ of the transitions between bands has local peaks of 36 at 1.4 eV and 46 at 2.3 eV. It is already over 1 at 0.3 eV, the lowest energy that is looked at, so no onset is given. A clear window, in which it stays under 1 just above the plasmon, is looked for only where the plasmon lies under 5 eV.", "The absorption of a small sphere of it in water has no strong, clear peak between 0.5 and 5 eV, but rises to 71 μm² per μm³ by 5 eV. The sphere's plasmon needs ε₁ near −3.5 and a small ε₂.", "From 2.90 eV to 3.01 eV, ε₁ is negative for one polarisation and positive for another, and that is the widest of several such stretches. But to count as hyperbolic it has to be larger in size than ε₂ in both, and no such range is 0.05 eV wide. Within that stretch it comes nearest at 3.00 eV, where ε is −0.53 + 30i across c and 0.56 + 30i along c."]}, "run_times": {"this_property": ["r²SCAN single point with independent-particle optics (8 atoms, 486 k-points, 78 empty bands, k·p interpolation between the k-points): 44 min on 4 vCPUs (AMD EPYC)."]}}